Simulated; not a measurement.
{"material": "amorphous SiO₂/largely crystalline HfO₂ with an oxide layer of 75% Sr and 25% Sc", "family": "dipole layers between amorphous silica and largely crystalline hafnia", "design": {"dopant": "Sc", "codopant": "Sr", "share": 75}, "added_cations_1e14_per_cm2": {"Sc": 1.81, "Sr": 5.44}, "method": "Learned potentials made this structure. NEP89 quenched the two films, and PET-MAD relaxed them, and then, with every mass set to 25 u, melted the middle of the stack at 5000 K, held it at 3200 K for 4.5 ps, cooled it to 1400 K in 9 ps and then to 100 K, and relaxed it. r²SCAN at 500 eV (PAW, Γ point, dipole correction) then relaxed it for up to 12 steps, towards 0.12 eV/Å. Atoms tagged 0 stayed where the potentials put them, and those tagged 2 moved as one body. The undoped stacks' and crystalline oxides' values were calculated beforehand in the DFT code, with the same PAW files. A threshold shift is the vacuum step of a blank, which is the same stack with a layer of HfO₂, less this stack's.", "check_against_measurements": "This method missed its check: for six elements, differences between mean shifts were 0.32 V off, where 0.25 was allowed and predicting no change gives 0.44. That supports a large change's direction, and not its size. The other quantities are unchecked. Measured with Sc alone, in other stacks: −0.05 V for a whole film of its oxide, with fixed charge taken out (Adachi et al., ECS Transactions 11(4), 157, 2007). Measured with Sr alone, in other stacks: the most negative of five caps of unknown dose (Kirsch et al., Applied Physics Letters, 2008), whose shifts were 0.25 to 0.6 V in size (Sivasubramani et al., VLSI Symposium 2007).", "limits": "There is no silicon channel, gate metal or fixed charge, and the layer was put at the interface by hand. The potentials have no explicit long-range electrostatics. PET-MAD's energies favour large dipoles more than r²SCAN's do, so it probably exaggerates differences between layers. The slab's free faces can set its gap. The melt's height is fixed by an assumed volume for each oxide, which the added thickness mostly repeats.", "note": "This is one small glass. Its step scatters from glass to glass by 0.6 to 1.2 V, depending on the layer, so only the mean of many is a prediction. A state's shares are as the DFT code divides it among the atoms, and another division would give other shares.", "zero_of_the_shifts": "The blank only adds HfO₂ to HfO₂, which should shift nothing, yet its vacuum step lies 0.26 ± 0.05 V from that of the stack with no layer, for an unknown cause. So the zero of these shifts is unsure by about that much, and those from the blank were mostly more negative than the measured ones.", "threshold_shift_of_all_cells_V": {"mean": -0.955, "standard_error": 0.077, "cells": 127, "mean_from_the_stack_with_no_layer": -0.691}, "r2SCAN": {"vacuum_step_hafnia_less_silica_eV": -0.124, "slab_gap_eV": 4.351, "highest_filled_state_shares": {"O": 0.94, "Si": 0.01, "Hf": 0.04, "Sr": 0.02, "Sc": 0.0}, "lowest_empty_state_shares": {"O": 0.69, "Si": 0.25, "Hf": 0.0, "Sr": 0.04, "Sc": 0.01}, "threshold_shift_V": -1.165, "largest_force_left_eV_per_angstrom": 0.098, "dopants": {"Sc": {"effective_coordination_number": 4.37, "oxygen_bond_angstrom": 2.053, "share_of_its_oxygens_on_Si": 0.5, "share_of_its_oxygens_on_Hf": 0.62}, "Sr": {"effective_coordination_number": 5.2, "oxygen_bond_angstrom": 2.555, "share_of_its_oxygens_on_Si": 0.91, "share_of_its_oxygens_on_Hf": 0.35}}, "Si_O_Si_bridges": 38, "oxygens_on_one_Si": 20, "O_O_bonds": 0}, "structure_from_the_learned_potentials": {"cell_angstrom": [10.5, 10.5, 29.0], "elements": "O O O Si O Si Si Si Si O O O Si O O Si O O Si O Si O O Si O Si O Si O Si O O O O O Si O O Si O Si O O O O O O Si O O O O O O O Si O Si Si Si Si O Si O O O O O Si O O O O Hf O Hf Hf O O O O O O O O O Hf Hf O O O Hf O Hf O O O O Hf O Hf O O O Hf O Hf Hf O O O O Hf Hf Hf O Hf Hf O Hf O O O Hf Hf Hf O O O Hf O Hf O O O O O O O O Hf O O O O O O Sr O Sr O Sr Sr O O Sc Sr Sr O O Sc", "tags": "10100111100101111100001100001000111111010101001000010001111010110101010022122122122221112121112222212211211121221221111211112212122111212111122211111111111111111", "positions_angstrom": [[2.99, 5.417, 10.065], [8.64, 5.703, 7.619], [2.009, 9.684, 9.234], [5.654, 4.928, 6.809], [6.681, 10.021, 8.918], [5.302, 0.341, 8.752], [0.632, 7.909, 15.34], [3.404, 6.584, 11.158], [1.661, 4.866, 9.343], [6.353, 4.644, 8.255], [8.553, 8.902, 7.5], [3.474, 2.706, 11.752], [1.719, 0.686, 8.6], [7.322, 1.13, 11.58], [9.518, 6.586, 11.204], [8.531, 0.094, 11.506], [4.382, 9.614, 8.188], [9.667, 0.525, 12.54], [2.967, 1.622, 6.031], [2.766, 3.223, 5.72], [8.082, 9.222, 8.998], [2.188, 3.916, 8.088], [7.768, 7.822, 9.766], [3.087, 1.321, 11.075], [8.873, 7.211, 5.472], [7.969, 4.474, 8.466], [9.904, 9.843, 5.46], [2.728, 4.519, 6.673], [9.665, 4.295, 12.538], [0.227, 0.651, 6.001], [0.451, 7.987, 6.841], [4.494, 1.259, 5.537], [2.768, 4.357, 16.093], [9.062, 10.133, 9.958], [8.391, 4.462, 10.03], [3.301, 8.71, 8.974], [1.82, 1.547, 9.964], [7.062, 6.671, 12.138], [8.563, 2.838, 6.078], [2.762, 0.116, 12.081], [8.208, 5.837, 6.048], [4.504, 0.957, 10.047], [2.876, 1.287, 7.625], [1.643, 10.07, 18.146], [8.455, 3.114, 7.692], [5.592, 3.574, 5.944], [2.186, 6.888, 12.134], [9.53, 8.482, 6.287], [0.432, 0.506, 7.616], [6.58, 5.996, 6.001], [1.726, 0.815, 5.338], [4.219, 9.631, 17.15], [4.114, 5.325, 6.935], [0.811, 6.047, 8.627], [7.326, 1.817, 5.662], [8.135, 7.49, 11.318], [5.614, 10.28, 14.991], [5.74, 9.765, 16.471], [5.972, 5.716, 12.912], [1.43, 6.865, 7.375], [1.773, 3.081, 16.182], [1.761, 5.754, 6.224], [9.637, 4.922, 11.087], [0.562, 4.376, 10.431], [8.563, 4.352, 5.392], [4.647, 5.867, 11.925], [5.712, 1.647, 7.776], [3.814, 7.96, 10.318], [5.797, 2.002, 6.205], [8.317, 8.943, 12.066], [2.737, 7.598, 8.006], [9.898, 2.016, 5.697], [8.253, 3.039, 21.848], [9.727, 10.038, 23.233], [4.541, 6.297, 17.564], [9.728, 3.038, 23.233], [1.889, 8.288, 22.13], [9.599, 4.771, 19.911], [0.523, 4.786, 23.6], [3.002, 6.538, 21.845], [7.899, 5.127, 16.162], [5.724, 6.54, 21.651], [8.582, 1.289, 23.661], [3.33, 4.788, 23.659], [8.251, 6.541, 21.849], [1.648, 8.263, 19.95], [5.514, 2.957, 19.545], [2.772, 8.326, 18.071], [0.522, 8.289, 23.603], [9.646, 1.366, 19.488], [5.722, 10.038, 21.652], [5.711, 10.034, 19.56], [4.432, 4.875, 19.712], [0.418, 6.438, 19.547], [0.476, 3.037, 21.645], [5.771, 1.288, 23.608], [3.005, 3.038, 21.844], [8.582, 8.29, 23.662], [4.476, 3.037, 23.235], [4.304, 0.987, 19.565], [7.14, 1.289, 22.137], [3.329, 1.289, 23.658], [1.524, 3.075, 17.87], [7.104, 6.513, 18.192], [7.141, 4.789, 22.135], [6.839, 1.257, 20.026], [5.551, 6.611, 19.523], [0.11, 10.024, 19.506], [0.473, 10.037, 21.646], [6.864, 4.736, 20.044], [0.474, 6.539, 21.646], [8.583, 4.791, 23.66], [8.558, 8.043, 17.832], [7.138, 8.29, 22.138], [1.892, 4.787, 22.13], [1.65, 1.435, 19.944], [3.125, 4.833, 18.144], [2.817, 1.317, 18.263], [9.04, 10.0, 18.066], [4.473, 10.038, 23.236], [9.685, 8.125, 19.527], [6.892, 3.061, 18.083], [1.698, 4.71, 19.926], [8.13, 4.708, 18.442], [1.89, 1.289, 22.129], [9.727, 6.539, 23.232], [2.434, 1.597, 16.102], [5.771, 4.788, 23.605], [9.454, 3.293, 17.779], [4.474, 6.537, 23.235], [5.726, 3.037, 21.651], [8.243, 1.442, 17.758], [0.572, 8.952, 14.115], [6.461, 0.158, 17.678], [3.329, 8.288, 23.657], [6.898, 8.365, 19.965], [0.522, 1.289, 23.6], [9.685, 6.164, 17.829], [0.482, 6.319, 14.946], [1.874, 6.486, 18.11], [0.217, 3.084, 19.52], [3.001, 10.039, 21.845], [8.251, 10.039, 21.848], [5.77, 8.288, 23.61], [6.744, 8.401, 16.514], [2.018, 8.254, 16.13], [0.466, 3.45, 15.297], [8.34, 2.651, 13.673], [4.386, 8.309, 19.414], [1.659, 4.766, 13.317], [8.448, 1.325, 15.856], [5.741, 3.018, 10.995], [8.61, 9.761, 14.583], [6.483, 4.198, 12.904], [5.656, 6.315, 14.371], [6.177, 6.345, 16.218], [3.082, 10.213, 14.608], [0.902, 9.086, 11.774], [9.707, 8.198, 16.181], [4.066, 2.967, 18.105], [9.884, 5.071, 16.052]]}, "structure_after_r2SCAN": {"cell_angstrom": [10.5, 10.5, 29.0], "elements": "O O O Si O Si Si Si Si O O O Si O O Si O O Si O Si O O Si O Si O Si O Si O O O O O Si O O Si O Si O O O O O O Si O O O O O O O Si O Si Si Si Si O Si O O O O O Si O O O O Hf O Hf Hf O O O O O O O O O Hf Hf O O O Hf O Hf O O O O Hf O Hf O O O Hf O Hf Hf O O O O Hf Hf Hf O Hf Hf O Hf O O O Hf Hf Hf O O O Hf O Hf O O O O O O O O Hf O O O O O O Sr O Sr O Sr Sr O O Sc Sr Sr O O Sc", "tags": "10100111100101111100001100001000111111010101001000010001111010110101010022122122122221112121112222212211211121221221111211112212122111212111122211111111111111111", "positions_angstrom": [[3.042, 5.427, 9.972], [8.64, 5.703, 7.619], [2.074, 9.688, 9.199], [5.654, 4.928, 6.809], [6.681, 10.021, 8.918], [5.309, 0.326, 8.71], [0.992, 7.598, 15.035], [3.568, 6.583, 11.023], [1.68, 4.872, 9.33], [6.353, 4.644, 8.255], [8.553, 8.902, 7.5], [3.508, 2.702, 11.67], [1.719, 0.686, 8.6], [7.428, 1.082, 11.532], [9.625, 6.551, 11.131], [8.644, 0.058, 11.457], [4.409, 9.627, 8.07], [9.839, 0.46, 12.418], [2.967, 1.622, 6.031], [2.766, 3.223, 5.72], [8.082, 9.222, 8.998], [2.188, 3.916, 8.088], [7.798, 7.806, 9.743], [3.116, 1.303, 11.022], [8.873, 7.211, 5.472], [7.969, 4.474, 8.466], [9.904, 9.843, 5.46], [2.728, 4.519, 6.673], [9.686, 4.24, 12.527], [0.227, 0.651, 6.001], [0.451, 7.987, 6.841], [4.494, 1.259, 5.537], [3.187, 3.962, 15.658], [9.111, 10.123, 9.888], [8.434, 4.442, 10.014], [3.366, 8.724, 8.903], [1.81, 1.54, 9.96], [7.228, 6.604, 12.111], [8.563, 2.838, 6.078], [2.85, 0.056, 11.97], [8.208, 5.837, 6.048], [4.504, 0.923, 9.997], [2.876, 1.287, 7.625], [2.049, 9.671, 17.722], [8.455, 3.114, 7.692], [5.592, 3.574, 5.944], [2.422, 6.889, 12.064], [9.53, 8.482, 6.287], [0.432, 0.506, 7.616], [6.58, 5.996, 6.001], [1.726, 0.815, 5.338], [4.604, 9.319, 16.801], [4.114, 5.325, 6.935], [0.811, 6.047, 8.627], [7.326, 1.817, 5.662], [8.249, 7.452, 11.265], [5.985, 9.93, 14.604], [6.116, 9.425, 16.084], [6.076, 5.627, 12.732], [1.43, 6.865, 7.375], [2.17, 2.701, 15.756], [1.761, 5.754, 6.224], [9.686, 4.882, 11.094], [0.628, 4.354, 10.44], [8.563, 4.352, 5.392], [4.855, 5.806, 11.635], [5.712, 1.647, 7.776], [3.972, 7.969, 10.197], [5.797, 2.002, 6.205], [8.454, 8.901, 11.996], [2.737, 7.598, 8.006], [9.898, 2.016, 5.697], [8.714, 2.648, 21.402], [10.188, 9.647, 22.787], [4.891, 5.974, 17.186], [10.189, 2.647, 22.787], [2.35, 7.897, 21.684], [10.029, 4.39, 19.512], [0.983, 4.395, 23.155], [3.463, 6.147, 21.399], [8.232, 4.733, 15.696], [6.184, 6.149, 21.206], [9.042, 0.898, 23.216], [3.791, 4.397, 23.214], [8.712, 6.15, 21.403], [2.1, 7.853, 19.511], [5.907, 2.559, 19.112], [3.188, 7.907, 17.672], [0.983, 7.898, 23.158], [10.087, 0.993, 19.124], [6.183, 9.647, 21.206], [6.108, 9.643, 19.126], [4.85, 4.474, 19.272], [0.824, 6.039, 19.111], [0.937, 2.646, 21.199], [6.232, 0.897, 23.162], [3.466, 2.647, 21.399], [9.043, 7.899, 23.216], [4.937, 2.646, 22.789], [4.74, 0.623, 19.15], [7.601, 0.898, 21.691], [3.79, 0.898, 23.212], [1.939, 2.685, 17.435], [7.472, 6.099, 17.771], [7.602, 4.398, 21.689], [7.295, 0.87, 19.567], [5.947, 6.208, 19.111], [0.539, 9.656, 19.085], [0.934, 9.646, 21.2], [7.288, 4.362, 19.628], [0.935, 6.148, 21.2], [9.044, 4.4, 23.215], [8.904, 7.68, 17.557], [7.599, 7.898, 21.692], [2.352, 4.395, 21.684], [2.096, 1.047, 19.498], [3.517, 4.434, 17.717], [3.249, 0.905, 17.816], [9.411, 9.639, 17.716], [4.934, 9.647, 22.79], [10.135, 7.743, 19.148], [7.271, 2.714, 17.666], [2.138, 4.315, 19.478], [8.545, 4.326, 18.045], [2.351, 0.898, 21.683], [10.188, 6.148, 22.787], [2.817, 1.211, 15.673], [6.232, 4.396, 23.16], [9.858, 2.912, 17.406], [4.935, 6.146, 22.79], [6.187, 2.646, 21.205], [8.621, 1.086, 17.486], [0.863, 8.728, 13.89], [6.846, -0.18, 17.27], [3.79, 7.897, 23.212], [7.373, 7.995, 19.467], [0.983, 0.898, 23.155], [10.032, 5.777, 17.424], [0.838, 6.03, 14.589], [2.25, 6.078, 17.658], [0.654, 2.702, 19.095], [3.462, 9.647, 21.4], [8.711, 9.648, 21.403], [6.231, 7.897, 23.165], [7.097, 8.054, 16.169], [2.438, 7.882, 15.736], [0.858, 3.126, 14.908], [8.372, 2.532, 13.641], [4.818, 7.93, 19.029], [2.05, 4.497, 13.027], [8.785, 1.057, 15.582], [5.832, 2.92, 10.891], [9.03, 9.539, 14.445], [6.55, 4.103, 12.743], [5.654, 6.193, 14.162], [6.527, 6.009, 15.868], [3.448, 9.775, 14.265], [1.001, 9.01, 11.611], [10.112, 7.856, 15.929], [4.468, 2.575, 17.67], [10.224, 4.739, 15.605]]}, "run_times": ["melt and quench of 2 cells with the learned potential PET-MAD, 64 runs (161 atoms): 1,983 to 5,101 s each on 4 vCPUs (AMD EPYC, Intel Xeon).", "r²SCAN relaxation, 127 runs (161 atoms): 94 to 748 s each on 16 vCPUs (AMD EPYC, Intel Xeon).", "HSE06 single point, 4 runs (161 atoms): 388 to 964 s each on 16 vCPUs (AMD EPYC, Intel Xeon)."]}